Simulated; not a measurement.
{"formula": "BiSI", "space_group": "Pnma", "property": "the gap in a hybrid whose exact exchange follows the crystal's screening at every distance", "method": {"name": "a range-separated dielectric-dependent hybrid, starting from the crystal as relaxed in r²SCAN+rVV10", "program": "dft", "run_in": "DD-RSH-CAM with spin–orbit coupling", "in_general": "DD-RSH-CAM (Chen et al., 2018, Phys. Rev. Materials 2, 073803) has full exact exchange at short range, and at long range a share 1/ε∞, by r²SCAN. Elements beyond Ni bring spin–orbit coupling, except beside some lanthanides. Zero-point motion is omitted. On 37 semiconductors without O or Cu, at measured cells, its mean error was 0.16 eV, and plain HSE06's 0.22. Many oxides' gaps are 0.5 to 1 eV too wide. The DFT code gives the permittivity, the screening and the levels. Our own scripts fit the range, and find the band edges, taking levels between the k-mesh's points from a like hybrid of shorter range."}, "caution": "Some of these results are doubtful; see the notes after them.", "values": {"band_gap_by_DD-RSH-CAM_in_eV": 1.91, "excess_of_the_least_direct_gap_over_the_band_gap_by_DD-RSH-CAM_in_eV": 0.02, "electronic_permittivity_by_r²SCAN": 8.65, "inverse_range_of_the_screening_in_Å⁻¹": 1.19}, "structure": {"cell": {"a": 8.578, "b": 4.174, "c": 10.357}, "sites": [["Bi", "4c", 0.1298, 0.25, 0.1232], ["S", "4c", 0.3409, 0.25, 0.4521], ["I", "4c", 0.5094, 0.25, 0.8287]], "relaxed_in": "r²SCAN+rVV10", "starting_structure": "a measured one from the Crystallography Open Database"}, "notes_on_the_results": {"notes": ["The DFT code calculated the crystal as relaxed in r²SCAN+rVV10, with no atom moved, and made its orbitals self-consistent in the dielectric-dependent hybrid DD-RSH-CAM. Here its share of exact exchange falls from 100% at short range to 11.6% at long range, and the rest is PBE's. The share is half way down when two electrons are 0.40 Å apart.", "The share at long range is the inverse of the electronic permittivity, which by perturbation theory in r²SCAN is 8.65, the mean of the principal values 6.92, 8.32 and 10.71. One share is a rough description of screening that differs so much by direction.", "The inverse range, μ = 1.19 Å⁻¹, is fitted to the screening, as calculated at 1536 wavevectors in the random-phase approximation on r²SCAN's bands.", "Band gap in DD-RSH-CAM, with spin–orbit coupling: 1.91 eV, indirect, from a point near k = (0, 0, 0.41) to a point near k = (0.17, 0, 0.33). At their nearest, the two edges' k-points lie 0.13 Å⁻¹ apart. The least direct gap is 1.93 eV, at a point near k = (0.21, 0, 0.4). Without the coupling the band gap is 2.63 eV. The change that the coupling makes was found on a coarser k-mesh. Here k is in the reciprocal axes of the conventional cell."]}, "run_times": {"this_calculation": ["r²SCAN DFPT permittivity and Born charges with their ground state (12 atoms, 40 k-points, further k-points of its own for the field's response): 77 s on 16 vCPUs (AMD EPYC).", "RPA@r²SCAN dielectric matrix at one q-point with its ground state (12 atoms, 2 k-points, 1,547 empty bands, 150 eV screening cutoff): 43 s on 16 vCPUs (AMD EPYC).", "DD-RSH-CAM single point, 2 runs (12 atoms): 29 s (12 k-points) and 70 s (32 k-points) on 16 vCPUs (AMD EPYC).", "DD-RSH-CAM's screened stand-in single point with band energies, 2 runs (12 atoms): 1.9 min (12 k-points, bands at 9 k-points) and 3.1 min (32 k-points, bands at 6 k-points) on 16 vCPUs.", "r²SCAN+SOC single point with band energies (12 atoms, 16 k-points, with a search for the band edges over many further k-points): 23 s on 16 vCPUs (Intel Xeon).", "DD-RSH-CAM+SOC single point (12 atoms, 12 k-points): 4.3 min on 16 vCPUs (AMD EPYC).", "DD-RSH-CAM's screened stand-in+SOC single point with band energies (12 atoms, 12 k-points, bands at 4 k-points): 5.0 min on 32 vCPUs (AMD EPYC).", "Together these used 6.2 vCPU-hours."]}}